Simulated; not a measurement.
{"formula": "SrCo2As2", "space_group": "I4/mmm", "property": "surface energy and work function", "of": {"face": "(1 0 1)", "termination": "As, with Co at 0.39 Å beneath it as cut"}, "method": {"name": "r²SCAN on a slab", "program": "dft", "known_error": "In our r²SCAN tests on four faces of Fe and Ni, work functions were 0.25 to 1.0 eV too low, and Fe's mean surface energy matched measurement; other magnets' are untested."}, "notes": ["Those differ slightly, which adds to the error of any difference between the runs, and can by itself fail a check.", "The slab was started in the crystal's magnetic order, and no other was tried at the face.", "The surface stress is rough: in our test on one face of a metal, it went from 0.8 to 1.9 N/m with the mesh and the thickness.", "The moments are sizes, for each element's outermost atoms, however deep those lie. Each is within a sphere whose radius is about 0.4 of its atom's shortest bond, so a change in that bond at the face changes the value by that alone.", "The cut breaks 16.4 Sr–As (3.23 to 3.30 Å), 8.2 Co–As (2.32 Å) and 8.2 Co–Co (2.74 to 2.82 Å) bonds per nm², for the two new faces together.", "The slab is bare and stoichiometric. A learned potential (PET-OMat) chose its cut and starting positions, from which r²SCAN relaxed it. A reconstruction may have been missed, and no other thickness was tried.", "The remaining notes are on the crystal's structure and ground state.", "r²SCAN can give a metal moments that are too large, or that the real one lacks, and can choose the wrong order."], "caution": "Some of these results are doubtful; see the notes after them.", "values": {"surface_energy_J_per_m2": 0.94, "work_function_eV": 4.37, "tensile_surface_stress_averaged_over_directions_N_per_m": 0.3, "outer_atoms_move_out_from_slab_middle_A": {"As": 0.08}, "moment_within_spheres_of_topmost_atoms_μB": {"Co": 1.55}, "their_moment_within_spheres_in_the_crystal_μB": {"Co": 1.07}}, "structure": {"cell": {"a": 3.934, "c": 11.779}, "sites": [["Sr", "2a", 0, 0, 0], ["Co", "4d", 0, 0.5, 0.25], ["As", "4e", 0, 0, 0.3543]], "relaxed_in": "r²SCAN", "starting_structure": "a calculated one from the Materials Project", "slab": {"atoms": 30, "thickness_A": 11.2, "surface_cell": {"a": 6.5, "b": 7.87, "gamma": 72.9}}}, "ground_state": {"method": "r²SCAN", "program": "dft", "energy_above_hull_meV_per_atom": 0, "magnetic_order": "antiferromagnetic"}, "notes_on_the_results": {"notes": ["Another cut of this face, which the learned potential puts about as low or lower, wasn't calculated to the end or failed a check.", "The remaining notes are on the crystal's structure and ground state.", "In its magnetic order, a distortion strains the crystal by up to 1.5%, which is averaged out in the structure that is given."]}, "run_times": {"this_property": ["The learned potential PET-OMat, first guess at the structure, which DFT may not use (10 atoms): 10 s on 4 vCPUs (AMD EPYC).", "The learned potential PET-OMat, screening and relaxations of candidate slabs, 3 runs (at most 96 atoms): from 45 s (1 face) to 3.5 min (12 faces) on 16 vCPUs (AMD EPYC), summing to 5.3 min.", "r²SCAN relaxation in a fixed cell, 3 runs (spin-polarised, cell with vacuum): from 59 s (20 atoms, 49 k-points, 4 steps) to 5.9 min (40 atoms, 25 k-points, 7 steps) on 16 vCPUs, summing to 9.4 min.", "r²SCAN single point (20 atoms, 100 k-points, spin-polarised, cell with vacuum): 3.4 min on 16 vCPUs (AMD EPYC).", "r²SCAN single point, 5 runs (spin-polarised): from 47 s (10 atoms, 1,200 k-points) to 3.8 min (40 atoms, 49 k-points, cell with vacuum) on 16 vCPUs (AMD EPYC), summing to 9.1 min.", "r²SCAN relaxation in a fixed cell, unfinished (60 atoms, 20 k-points, spin-polarised, cell with vacuum): 6.7 h on 16 vCPUs (AMD EPYC).", "Together these used 115 vCPU-hours.", "These runs were for 4 cuts of its faces together."]}}